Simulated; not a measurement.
{"formula": "Sc3MgN", "space_group": "Pm", "property": "electric field gradients and quadrupole couplings", "method": {"name": "r²SCAN", "program": "dft", "known_error": "These runs use the DFT code's usual PAW data, as the ground state did."}, "notes": ["The gradients are for atoms at rest. Vzz is the tensor's principal value of largest size. A coupling is the size of eQVzz/h, for the isotope's tabulated quadrupole moment Q (Stone, IAEA, INDC(NDS)-0833, 2021). A site's number counts its element's sites in the structure's order.", "The gradients are those of the magnetic state, whose order, uneven filling of the orbitals or slight distortion can give a site a gradient or an asymmetry that the structure's symmetry forbids. Where it makes a site's atoms differ, the largest is given. An NQR line leaves out the hyperfine field of that order, which would split it."], "caution": "Some of these results are doubtful; see the notes after them.", "structure": {"cell": {"a": 5.567, "b": 3.221, "c": 10.771, "beta": 100.17}, "sites": [["Sc", "1a", 0, 0, 0], ["Sc", "1a", 0.149, 0, 0.4948], ["Sc", "1a", 0.4136, 0, 0.2331], ["Sc", "1a", 0.5745, 0, 0.7363], ["Sc", "1b", 0.5076, 0.5, 0.0032], ["Sc", "1b", 0.9181, 0.5, 0.2316], ["Mg", "1b", 0.0824, 0.5, 0.7449], ["Mg", "1b", 0.6445, 0.5, 0.487], ["N", "1a", 0.7115, 0, 0.1169], ["N", "1b", 0.2067, 0.5, 0.1114]], "relaxed_in": "r²SCAN", "starting_structure": "a calculated one from the Alexandria database"}, "values": {"sites": {"Sc1": {"Vzz_1e21_V_per_m2": 0.8, "asymmetry": 0.2, "Vzz_axis": "at 27° to its shortest bond (to N)", "isotope": "45Sc", "quadrupole_coupling_size_MHz": 4.26, "highest_NQR_line_MHz": 0.91}, "Sc2": {"Vzz_1e21_V_per_m2": -1.13, "asymmetry": 0.61, "Vzz_axis": "along c", "isotope": "45Sc", "quadrupole_coupling_size_MHz": 6.03, "highest_NQR_line_MHz": 1.24}, "Sc3": {"Vzz_1e21_V_per_m2": 0.82, "asymmetry": 0.59, "Vzz_axis": "at 82° to its shortest bond (to N)", "isotope": "45Sc", "quadrupole_coupling_size_MHz": 4.38, "highest_NQR_line_MHz": 0.903}, "Sc4": {"Vzz_1e21_V_per_m2": -1.23, "asymmetry": 0.05, "Vzz_axis": "along c", "isotope": "45Sc", "quadrupole_coupling_size_MHz": 6.52, "highest_NQR_line_MHz": 1.4}, "Sc5": {"Vzz_1e21_V_per_m2": -1.27, "asymmetry": 0.18, "Vzz_axis": "at 33° to its shortest bond (to N)", "isotope": "45Sc", "quadrupole_coupling_size_MHz": 6.76, "highest_NQR_line_MHz": 1.44}, "Sc6": {"Vzz_1e21_V_per_m2": -0.65, "asymmetry": 0.51, "Vzz_axis": "at 49° to its shortest bond (to N)", "isotope": "45Sc", "quadrupole_coupling_size_MHz": 3.46, "highest_NQR_line_MHz": 0.721}, "Mg1": {"Vzz_1e21_V_per_m2": -0.72, "asymmetry": 0.85, "isotope": "25Mg", "quadrupole_coupling_size_MHz": 3.48, "highest_NQR_line_MHz": 0.944}, "Mg2": {"Vzz_1e21_V_per_m2": -0.69, "asymmetry": 0.53, "isotope": "25Mg", "quadrupole_coupling_size_MHz": 3.34, "highest_NQR_line_MHz": 0.956}, "N1": {"Vzz_1e21_V_per_m2": 0.59, "asymmetry": 0.32, "isotope": "14N", "quadrupole_coupling_size_MHz": 0.29, "highest_NQR_line_MHz": 0.24}, "N2": {"Vzz_1e21_V_per_m2": 0.64, "asymmetry": 0.41, "isotope": "14N", "quadrupole_coupling_size_MHz": 0.318, "highest_NQR_line_MHz": 0.271}}}, "ground_state": {"method": "r²SCAN", "program": "dft", "energy_above_hull_meV_per_atom": 61, "magnetic_order": "ferrimagnetic", "kind_of_order_is_decided_in_this_method": false}, "notes_on_the_results": {"notes": ["At Mg1, Mg2, N1 and N2, a coarser mesh of k-points may change the gradient by up to a quarter, or by 0.04 × 10²¹ V/m² where it is small.", "Where the asymmetry is near 1, Vzz's sign and axis say little.", "The remaining notes are on the crystal's structure and ground state.", "The crystal lies 61 meV per atom above another structure of this formula, one from Alexandria in space group Pm-3m.", "The magnetic order is undecided, since the lowest states are too close to rank with confidence. DFT often gives a metal weak moments that the real one lacks, so this one's may not be real."]}, "run_times": {"this_property": ["r²SCAN single point with electric field gradients (20 atoms, 500 k-points, spin-polarised): 6.9 min on 16 vCPUs (Intel Xeon).", "r²SCAN single point with electric field gradients on a coarser k-mesh as a check (20 atoms, 270 k-points, spin-polarised): 3.9 min on 16 vCPUs (Intel Xeon).", "Together these used 2.9 vCPU-hours."]}}